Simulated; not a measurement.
{"formula": "Ba2CaMg", "space_group": "Imm2", "property": "plasma frequency and Fermi velocity", "method": {"name": "r²SCAN", "program": "The DFT code and BoltzTraP2 26.3.1", "known_error": "In our tests on 28 metals, its plasma frequencies missed the measured ones by 13% in the median and were mostly too high, most of all in the magnets Fe and FeSn, at 1.7 and 2.6 times the measured."}, "notes": ["BoltzTraP2 interpolated the bands from 188 irreducible k-points. The sums over the Fermi surface are at 300 K, without spin–orbit coupling. The plasma frequency is Drude's, unscreened. All electrons are taken to have one mean free path λ, which isn't calculated. Correlations that make electrons heavier are left out.", "These are the figures of the magnetic order that is given, and can change much with that order."], "caution": "The crystal's structure or ground state is in some doubt; see the notes after the results.", "values": {"plasma_frequency_eV": 2.06, "rms_fermi_velocity_1e5_m_per_s": 3.29, "resistivity_times_mean_free_path_1e-16_ohm_m2": 41.1, "lowest_plasma_frequency_eV": 1.77, "highest_plasma_frequency_eV": 2.46, "resistivity_times_mean_free_path_along_best_axis_1e-16_ohm_m2": 31.8, "resistivity_times_mean_free_path_along_worst_axis_1e-16_ohm_m2": 52.4}, "structure": {"cell": {"a": 4.377, "b": 6.591, "c": 13.334}, "sites": [["Ba", "2a", 0, 0, 0], ["Ba", "2b", 0, 0.5, 0.2071], ["Ca", "2a", 0, 0, 0.4227], ["Mg", "2b", 0, 0.5, 0.7282]], "relaxed_in": "r²SCAN", "starting_structure": "a calculated one from the Alexandria database"}, "ground_state": {"method": "r²SCAN", "program": "dft", "energy_above_hull_meV_per_atom": 50, "magnetic_order": "ferromagnetic", "kind_of_order_is_decided_in_this_method": false}, "notes_on_the_results": {"notes": ["The plasma frequency is 2.46 eV along a, 1.88 along b and 1.77 along c, with a root mean square of 2.06.", "The resistivity times λ is 31.8 × 10⁻¹⁶ Ω m² along a, 44.7 along b and 52.4 along c, with a harmonic mean of 41.1.", "The mean plasma frequency is 1.40 eV for the majority spin and 1.51 eV for the minority spin, which add in squares. In these sums the two spins have 0.41 and 0.31 states per eV and atom, with root-mean-square velocities of 2.95 and 3.69 × 10⁵ m/s. With one relaxation time, the current's spin polarisation is 7%, in favour of the minority spin.", "The remaining notes are on the crystal's structure and ground state.", "Another structure of this formula, one from Alexandria in space group P4/mmm, lies 13 meV per atom below the crystal.", "The magnetic order is undecided, since a rougher run with opposed spins, which are slight within the atomic spheres, ended near or below parallel spins and wasn't followed up. DFT often gives a metal weak moments that the real one lacks, so this one's may not be real."]}, "run_times": {"this_property": ["r²SCAN single point with band energies, 3 runs (4 atoms, 1,080 k-points, spin-polarised): from 24 s (bands at 320 k-points) to 48 s (bands at 77 k-points) on 16 vCPUs, summing to 1.8 min.", "BoltzTraP2, band interpolation and Boltzmann transport, 2 runs (4 atoms, 9 bands): 2 s (77 irreducible k-points) and 3 s (188 irreducible k-points) on 4 vCPUs (Intel Xeon).", "Together these used 29 vCPU-minutes."]}}